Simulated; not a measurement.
{"formula": "Rb2SnSe2S", "space_group": "P-1", "property": "Mössbauer parameters", "of": {"nucleus": "119Sn"}, "method": {"name": "r²SCAN+rVV10", "program": "dft", "known_error": "In our tests its isomer shifts missed 27 measured ones by 0.12 mm/s on average, and its splittings were typically a quarter off, and too large for tin(II)."}, "notes": ["The parameters are for atoms at rest. Velocities are for the γ ray of 23.87 keV. The splitting has the sign of eQVzz, for the excited level's tabulated quadrupole moment Q of −132 mb (Stone, IAEA, INDC(NDS)-0833, 2021).", "The isomer shift is against CaSnO₃ or SnO₂, from the density at the nucleus by a straight line that is fitted to the measured shifts of 27 sites. How well it ranks similar crystals hasn't been tested.", "Spin–orbit coupling is left out, which can move the gradients at and beside Sn. In our tests it moved some heavy elements' by next to nothing, and Bi's in Bi₂Se₃ by over half.", "Where the asymmetry is near 1, the signs and Vzz's axis say little.", "The remaining notes are on the crystal's structure and ground state.", "The gap in r²SCAN+rVV10 is typically 20 to 30% too narrow, by our tests."], "values": {"sites": {"Sn": {"isomer_shift_mm_per_s": 1.42, "quadrupole_splitting_mm_per_s": 1.19, "Vzz_1e21_V_per_m2": -12.5, "asymmetry": 0.96, "Vzz_axis": "at 28° to its shortest bond (to Se)"}}}, "structure": {"cell": {"a": 7.065, "b": 7.827, "c": 8.713, "alpha": 75.09, "beta": 71.4, "gamma": 66.92}, "sites": [["Rb", "2i", 0.0868, 0.1949, 0.1399], ["Rb", "2i", 0.3504, 0.5482, 0.3147], ["Sn", "2i", 0.3638, 0.0584, 0.6894], ["Se", "2i", 0.1541, 0.3882, 0.7249], ["Se", "2i", 0.3814, 0.8086, 0.9295], ["S", "2i", 0.278, 0.9523, 0.4815]], "relaxed_in": "r²SCAN+rVV10", "starting_structure": "a calculated one from the Open Quantum Materials Database"}, "ground_state": {"method": "r²SCAN+rVV10", "program": "dft", "energy_above_hull_meV_per_atom": 0, "magnetic_order": "none"}, "notes_on_the_results": {"notes": ["By Löwdin's projections, Sn's valence shell holds 1.20 s and 2.07 p electrons, of which the p orbital along the axis of Vzz holds 0.73 electrons, and the two across it 0.67 each on average. These counts move charge from anions to cations, so they compare only between sites with like neighbours, and to about 0.03 electron. In our tests an imbalance of under 0.2 electron followed the gradient poorly. In a few test crystals an s electron was worth about +3.6 mm/s of shift, and a p electron −0.4."]}, "run_times": {"this_property": ["r²SCAN+rVV10 single point with electric field gradients (12 atoms, 120 k-points): 20 s on 16 vCPUs (Intel Xeon).", "r²SCAN+rVV10 single point (12 atoms, 120 k-points): 13 s on 16 vCPUs (AMD EPYC).", "Together these used 8.8 vCPU-minutes."]}}